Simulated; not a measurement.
{"property": "XPS core-level shifts at a defect", "host": "germanium", "formula": "Ge", "space_group": "Fd-3m", "defect": "an interstitial Zn", "symbol": "Zn_i(+2)", "charge": 2, "series": ["Core-level shifts of the host's atoms around an interstitial guest in germanium"], "method": "Every value is calculated by DFT, and not measured, in the plane-wave PAW program VASP 6.6.1. The cell has 216 sites, on the measured lattice (at 298 K, doi:10.1107/S0021889875010965), with one mean-value k-point, a cutoff of 410 eV, a finer grid for the density than usual and the PAW files Ge_GW and Zn. The Ge that gets a hole has Ge_d_GW instead, whose d shell is in the valence, both with the hole and without, but not in the relaxation or the table of atoms. The start is the lowest state of this charge in an earlier search of many sites, shapes and spins, in r²SCAN and HSE06. Its relaxation is in the meta-GGA r²SCAN, as a closed shell. That state's bonds, charges and core levels are used to choose at most three atoms, within 5.5 Å of the defect. On that structure, r²SCAN, the screened hybrid HSE06 and the GGA PBEsol give each one's binding energy as the difference of two total energies (ΔSCF), without and with a whole core hole. Its electron leaves the cell, the valence electrons relax, and the atoms and the other core electrons are held. The hole has no spin, and there is no spin–orbit coupling. Such an energy holds a constant of the PAW file, so only its shift is given, from a reference in the same supercell. Our own code aligns each cell with the perfect one by its far atoms' core levels, and takes out the potential of a charged defect's images, as Kumagai and Oba's point charges (Phys. Rev. B 89, 195205) in the crystal's calculated static permittivity. Bader charges are from critic2, with the smooth valence density summed in the whole density's basins, so they can differ from all-electron ones. The warm-ups start from neutral atoms' density, which in a charged cell draws a harmless warning from VASP's mixer (BRMIX).", "definitions": "A positive shift is to a higher binding energy. It's that between two peaks of one sample, with one Fermi level, in the limit of few defects. A defect that moves the Fermi level also moves all the peaks together, which isn't counted. A charged defect's own potential is counted, with no screening by free carriers or by a nearby defect of the other sign. The initial-state part is from the Kohn–Sham core level in the ground state, and the screening part is the rest, which is negative where the electrons screen the hole better than at the reference. The final state is the one that an SCF with a closed shell reached, and there are no satellites, widths or intensities. Few atoms lie beside a dilute defect, so a shift doesn't show that its peak could be seen. A small v is a vacancy.", "lab_check": "This method missed its lab check, whose mark was a mean miss of 25%. On 36 shifts of a host's atom with one or two known bonds changed, r²SCAN's mean miss was 0.63 eV, or 56% of the measured shifts' mean size (59% in HSE06 and 52% in PBEsol). Of the 34 that were measured at 0.3 eV or more, it gave 33 the right sign and 1 almost no shift, but it gave the smaller shift of Si–H in silicon the wrong sign. All are lines of O, C, Si, Ge or As, so no metal's line was checked, and none was measured at a lone defect in a bulk crystal. They are of the same bond at a surface, at an interface or in a film, where its strain, screening and charge differ. Our shift was too large in 13 of the 14 where our defect was charged (mostly O–H), and too small in 15 of the 22 where it was neutral. On 6 shifts between two forms of a guest, mostly in heavily doped or implanted samples, r²SCAN's mean miss was 2.55 eV (89%), with every sign right. Most of that miss is from two shifts in SiO₂ between forms of opposite charge, which it made about 2.5 times too large.", "known_error": "In our tests in r²SCAN, a cell about twice as large moved 35 shifts at 16 charged defects by a mean 0.02 eV (1.5% of their mean size) and at most 0.08, and 12 shifts at 6 neutral ones by a mean 0.04 eV (6%) and at most 0.15, at a deep defect in silicon. A cutoff of 600 eV with harder PAW files for the light elements moved 20 shifts by a mean 0.01 eV (0.7%). Like atoms' core levels in the perfect cells differ by up to 0.04 eV, and mostly by under 0.01, so a shift of under 0.1 eV means little. Searching 47 defects again, with three times the random moves, found a state that was over 0.1 eV lower at 5 of their 154 stable charges (3%), all in oxides.", "notes": ["With one k-point, atoms that should be alike beside a deep defect in silicon can differ in their places and shifts, and the most shifted of them is the one given. This host's narrow gap probably gives it the same error."], "lines": [{"line": "Zn 2p", "atom": "Zn1", "which": "the defect's own Zn", "neighbours_in_r²SCAN": "10 Ge at 2.56 to 2.88 Å", "Bader_charge_in_r²SCAN_e": 0.58, "against": "the line of Zn_Ge(-2) in the same crystal", "no_value": {"r²SCAN": "With the core hole, a level was partly filled."}}, {"line": "Ge 2p", "atom": "Ge5", "which": "the Ge whose bonds the defect changes most, or one of several such, which is on or near a site of its own, 2.6 Å from the nearest part of the defect", "neighbours_in_r²SCAN": "4 Ge at 2.47 to 2.52 Å and 1 Zn at 2.56 Å", "Bader_charge_in_r²SCAN_e": -0.11, "against": "the line of Ge in the perfect crystal", "note": "With the hole the lowest empty level lies only 0.03 eV in r²SCAN above the highest filled one, at this k-point, and the far atoms feel only part of the charge that they do of a hole in the perfect crystal (73% in HSE06). So some charge may have fallen towards that hole, or another final state may lie close by, and this shift is less sure.", "shift_eV": {"r²SCAN": 0.62, "HSE06": 0.64}, "no_value": {"PBEsol": "With the core hole, a level was partly filled."}, "agreement_between_methods": "The two methods agree on the sign. They span 0.02 eV, or 3% of their mean size.", "parts_in_r²SCAN_eV": {"initial_state": 0.67, "screening": -0.05}, "alignment_and_images_included_in_r²SCAN_eV": 0.31, "reference_sites_in_r²SCAN": [{"neighbours": "4 Ge at 2.45 Å", "Bader_charge_e": 0.0}], "shift_in_r²SCAN_in_a_cell_of_440_sites_eV": "No value. With the core hole, a level was partly filled."}], "structure_in_r²SCAN": {"shape": "One Zn lies between the sites, with 10 Ge at 2.56 to 2.88 Å.", "largest_force_eV_per_Å": 0.03, "triplet_above_the_closed_shell_at_this_structure_and_k_point_eV": 0.23, "nearest_and_most_shifted_atoms": {"columns": "atom, x, y and z (Å from the defect's middle), Bader charge (e), and initial-state shift (eV; Ge 2p and Zn 2p) from its own site in the perfect crystal, or for one of the defect's own atoms from its reference. The initial-state shifts of Ge are rough here, with the d shell frozen, which has moved them by up to 0.6 eV, or more than their size", "rows": ["Zn1 0.000 0.000 0.000 +0.58 +2.15", "Ge2 -1.479 1.474 1.477 -0.11 +0.69", "Ge3 -1.477 -1.479 -1.474 -0.12 +0.69", "Ge4 1.475 -1.480 1.478 -0.11 +0.69", "Ge5 1.478 1.477 -1.481 -0.11 +0.69", "Ge6 0.000 2.879 -0.002 -0.04 +0.62", "Ge7 2.879 -0.001 -0.001 -0.04 +0.62", "Ge8 -0.003 -0.004 2.880 -0.04 +0.62", "Ge9 -0.001 0.000 -2.881 -0.04 +0.62", "Ge10 -2.882 -0.003 0.001 -0.04 +0.62", "Ge11 -0.002 -2.882 0.003 -0.04 +0.62", "Ge12 1.431 1.431 4.258 +0.01 +0.37", "Ge13 4.257 1.433 1.433 +0.01 +0.38", "Ge14 1.433 4.257 1.433 +0.01 +0.38", "Ge15 4.256 -1.435 -1.435 +0.01 +0.38", "Ge16 -1.435 4.257 -1.435 +0.01 +0.38"]}, "references": {"Zn_Ge(-2)": "One Zn lies on a 4-fold site of Ge, with 4 Ge at 2.37 to 2.38 Å."}, "primitive_cell_Å": ["0.0000 2.8289 -2.8289", "-2.8285 -2.8288 0.0000", "0.0000 2.8289 2.8289"], "supercell_matrix": [[3, 6, 3], [3, 0, 3], [3, 0, -3]], "nearest_image_Å": 17}, "run_times": ["r²SCAN relaxation in VASP, with core levels and a triplet's single point, 2 runs (216 to 217 atoms): 1,293 to 1,571 s each on 16 vCPUs (AMD EPYC).", "r²SCAN relaxation of the perfect cell in VASP, with core levels (216 atoms): 403 s on 16 vCPUs (AMD EPYC).", "r²SCAN single point in VASP, and its Bader charges in critic2, 3 runs (216 to 217 atoms): 897 to 2,247 s each on 16 vCPUs (AMD EPYC).", "r²SCAN single points without a core hole and with each, in VASP, from a semilocal warm-up, 4 runs (216 to 217 atoms): 852 to 1,346 s each on 16 vCPUs (AMD EPYC).", "HSE06 single point without a core hole, in VASP, from a semilocal warm-up, 3 runs (216 to 217 atoms): 1,335 to 2,247 s each on 16 vCPUs (AMD EPYC, Intel Xeon).", "HSE06 single point with a core hole, in VASP, from a semilocal warm-up, 2 runs (216 to 217 atoms): 1,995 to 2,019 s each on 16 vCPUs (AMD EPYC).", "PBEsol single points without a core hole and with each, in VASP, from a semilocal warm-up, 2 runs (216 to 217 atoms): 379 to 443 s each on 16 vCPUs (AMD EPYC, Intel Xeon).", "PBEsol single point without a core hole, in VASP, from a semilocal warm-up (216 atoms): 180 s on 16 vCPUs (AMD EPYC).", "r²SCAN relaxation in VASP, with core levels and a triplet's single point, 2 runs (440 to 441 atoms): 3,555 to 3,831 s each on 32 vCPUs (AMD EPYC, Intel Xeon).", "r²SCAN relaxation of the perfect cell in VASP, with core levels (440 atoms): 1,088 s on 32 vCPUs (Intel Xeon).", "r²SCAN single points without a core hole and with each, in VASP, from a semilocal warm-up, 2 runs (440 to 441 atoms): 2,186 to 7,396 s each on 32 vCPUs (AMD EPYC)."]}